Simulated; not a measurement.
{"formula": "Sr4SeS3", "space_group": "C2/m", "property": "point defect", "of": {"defect": "La on Sr's site", "site": ["Sr", "4i", 0.1255, 0, 0.3804]}, "method": {"name": "r²SCAN+rVV10 supercell at one k-point, searched from several starting structures in PBEsol, corrected for its size, and set against HSE06's band edges", "program": "VASP 6.6.1, with our DFT code for the band edges and the permittivity, and pydefect 0.10.1 for the correction"}, "notes": ["The remaining notes are on the crystal's structure and ground state.", "The gap in r²SCAN+rVV10 is typically 20 to 30% too narrow, by our tests."], "caution": "Some of these results are doubtful; see the notes after them.", "values": {"host_band_gap_eV": 3.27, "stable_charges": [1, 0], "transition_levels": [{"charges": "+1/0", "above_valence_band_eV": 3.22, "below_conduction_band_eV": 0.05, "kind": "shallow donor"}], "formation_energy_with_fermi_level_at_valence_band_top_eV": {"+1": -2.53, "0": 0.69}, "formation_energy_with_fermi_level_in_mid_gap_eV": -0.9, "growth_for_these_energies": {"favours_the_defect": "most", "chemical_potentials_from_elements_at_0_K_eV": {"La": 0.0, "Sr": -0.05}, "in_equilibrium_with": ["the phases into which the crystal would decompose, in its place", "solid SrS from the Materials Project", "solid LaS from the Materials Project"]}}, "structure": {"cell": {"a": 14.241, "b": 4.293, "c": 7.44, "beta": 100.04}, "sites": [["Sr", "4i", 0.1255, 0, 0.3804], ["Sr", "4i", 0.3714, 0, 0.129], ["Se", "2a", 0, 0, 0], ["S", "2d", 0, 0.5, 0.5], ["S", "4i", 0.2514, 0, 0.7491]], "relaxed_in": "r²SCAN+rVV10", "starting_structure": "a calculated one from the Materials Project"}, "ground_state": {"method": "r²SCAN+rVV10", "program": "our DFT code", "energy_above_hull_meV_per_atom": 5, "magnetic_order": "none"}, "notes_on_the_results": {"notes": ["Charges from +1 to −3 were calculated, in a supercell of 48 atoms whose images lie 11.4 Å apart. There, at one mean-value k-point, away from Γ, VASP relaxed 21 defect structures with PBEsol, and then, with r²SCAN+rVV10, the best at each charge that the defect held. A relaxation stops, often at its first step in the second functional, once it is predicted to gain under 4 meV more in the first or 8 meV in the second, and that gain is counted. One that runs out of steps may have up to 50 meV left. The size correction (after Kumagai and Oba) uses a static permittivity of 10.3. Of two sites it is on the one that is lowest at a charge of +1, by 0.01 eV in PBEsol. Its other charges were started only there, and on another site its levels may differ.", "Aligned by the mean electrostatic potential, HSE06's valence-band top lies 0.37 eV below r²SCAN+rVV10's, and its conduction-band bottom 0.21 eV above r²SCAN+rVV10's, whose gap is 2.70 eV with the supercell's settings. Unless it is said below, a deep level stays put while those edges move, so its depth changes by that edge's shift.", "The level (+1/0) is shallow: no deeper state of its electron was found by a search that began in PBEsol, and a hydrogen-like model with a calculated band mass of 0.41 free-electron masses binds it by roughly 0.052 eV.", "At a charge of +1, it has 5 S at 2.90 to 2.94 Å and 1 Se at 3.00 Å, where Sr had 5 S at 3.00 to 3.03 Å and 1 Se at 3.07 Å.", "These energies put the crystal 5 meV per atom above its competing phases of other formulas, which is within the functional's error, so it is taken as level with them, which narrows the chemical potentials' range or fixes them.", "Where La has a partly filled d or f shell, its levels are less sure, since r²SCAN misplaces such a shell. At a charge of −1 the extra electrons spread widely from each of the search's usual starting structures that settled in PBEsol, whose conduction band lies too low. So four distorted starting structures were relaxed again at a k-point where that band lies 0.33 eV higher. None gave a settled structure with those electrons localised in the gap. A DX centre isn't ruled out.", "With the Fermi level at the valence-band top, the formation energy is 4.53 eV at a charge of −1, 8.47 eV at −2 and 12.69 eV at −3. By these runs those charges are never stable, and in a larger cell the defect may not keep them.", "With the Fermi level less than 2.53 eV above the valence-band top its energy is below zero, so it would form until it had pushed the Fermi level back.", "Only the nearest neighbours are listed, so longer bonds may be left out. HSE06 often makes so wide a gap too narrow, by a few tenths of an eV or, in the widest, by over 2 eV, so levels may lie further from one edge or both than is given, and one just inside the true gap may be missed. The edges' error also passes into the formation energies of charged states, and of those with a shallow or localised carrier."], "on_the_method": {"known_error": "Twenty donors' levels were 0.15 eV from measured ones on average, but the seven deeper than 0.1 eV were 0.4 off and the worst 1.4; formation energies were 0.5 eV off for Schottky and Frenkel pairs, nearly all in halides, and a like calculation of neutral oxygen vacancies was 0.8 eV off."}}, "run_times": {"this_property": ["Our DFT code, r²SCAN single point, 2 runs (8 atoms): 8 s (48 k-points) and 12 s (200 k-points) on 4 vCPUs (AMD EPYC).", "Our DFT code, r²SCAN single point with band energies, 3 runs (8 atoms, 48 k-points): from 8 s (bands at 15 k-points) to 19 s (bands at 97 k-points) on 4 vCPUs (AMD EPYC), summing to 37 s.", "Our DFT code, HSE06 single point (8 atoms, 48 k-points): 23 s on 16 vCPUs (AMD EPYC).", "Our DFT code, r²SCAN single point with band energies (8 atoms, 80 k-points, bands at 4 k-points): 8 s on 4 vCPUs (AMD EPYC 9R45).", "Our DFT code, r²SCAN DFPT Γ-point phonons, permittivity and Born charges with their ground state (8 atoms, 48 k-points, further k-points of its own for the field's response): 2.2 min on 4 vCPUs (Intel Xeon Platinum 8488C).", "pydefect, finite-size charge corrections, 27 runs: 1 to 3 s each on 4 vCPUs, summing to 54 s.", "Its runs, timed or not, include those on the perfect crystal, and any on an element, but not those behind its hull of competing phases."]}}